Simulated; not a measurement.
{"property": "hyperfine couplings of a paramagnetic defect, as ESR and ENDOR would see them", "host": "diamond", "formula": "C", "defect": "Ge on a site of C next to O on a site of C", "symbol": "Ge_C–O_C", "charge": 1, "spin_S": "1/2", "method": "Every coupling is calculated by DFT, and not measured, in the plane-wave PAW program VASP 6.6.1 (a patched build), with the tensors as in Szász, Hornos, Marsman and Gali (Phys. Rev. B 88, 075202). Each is under its method's name: the screened hybrid HSE06; DD-PBE0, an unscreened hybrid with a share of 1/ε∞ = 0.173 of exact exchange (with ε∞ from r²SCAN in our DFT code); the meta-GGA r²SCAN; or the GGA PBEsol. With less exact exchange a trapped carrier tends to spread further. The cell has 216 sites, on r²SCAN's lattice from our DFT code, with the Γ point alone, a cutoff of 400 eV and the PAW files C, Ge_d_GW and O. The starting structure and the spin came from an earlier search over sites, shapes and spins, in r²SCAN and HSE06 in our DFT code. HSE06 relaxed it at that spin, aiming at forces under 0.05 eV/Å. Each method was then made self-consistent at that one structure and spin, from HSE06's orbitals. The contact term includes VASP's perturbative term for the core's polarisation at C and O, which VASP finds with a GGA's potential in every method. It leaves out the frozen core's polarisation at Ge. The calculation is scalar-relativistic, with no spin–orbit coupling, and so has no g shift and no orbital term. It has no vibrations either. Nuclear spins, moments and abundances are from EasySpin's table, after Stone (IAEA INDC(NDS)-0658 and 0650).", "lab_check": "For nuclei other than transition-metal guests' own, the method passed its check against 73 measured couplings of 45 centres: HSE06's median error in a coupling's size was 7%, with 65 within 30%. DD-PBE0's was 7%, r²SCAN's 10% and PBEsol's 19%. HSE06's median error in 16 measured quadrupole couplings' sizes was 8%, and 58 of 71 centres had the point group of their source's model. Signs weren't checked, and many of the measured values were read from abstracts or from others' tables. Another 8 measured centres have no finished calculation.", "known_error": "In tests in HSE06 on a few centres, the largest coupling of the atom with the most spin changed by up to 7% in a cell twice as large (5 centres, in SiC, AlN, Si₃N₄ and HfO₂), by up to 3% with a higher cutoff and finer grids (9 centres), and by under 1% when relaxed further (10). In the first two of those tests, weaker couplings changed by up to 11% and 6%. All of those were at the Γ point. For five more centres in smaller cells of InGaZnO₄, In₂O₃ and ZnO, three of them at a mean-value point, the higher cutoff and finer grids changed none by over 4%. In narrower gaps the spin reaches further, and the errors are larger: for Se⁺ in Si, in PBEsol, 512 sites on a mesh changed the nearest Si's coupling by about 20%, and a weaker one by over a factor of two. Each PAW file was tested on a few small radicals or free ions, against all-electron X2C in PySCF in the same functional, with the coupling's operator by our own code. Each isotope below has VASP's error in a for the worst test with s-like spin, and for the worst with pure p or d spin, whose a comes from polarisation alone, where there was such a test. Those errors are percentages of the all-electron HSE06 value, and a positive one lies on the side away from zero. With p or d spin, much of r²SCAN's and PBEsol's difference from HSE06 in a is this error in the core's treatment, so b and the atoms' spins compare the functionals more fairly. The field gradients weren't tested in that way. Quadrupole couplings of B, Zn, Ga, Ge and In may be somewhat off. Searching 61 defects again, with three times the random moves, found a lower state at 7 of their 183 stable charges (4%).", "definitions": "Couplings are for H = S·A·I, with the state's whole spin S, and include the sign of the isotope's magnetic moment. The isotropic part a is the contact term. The axial part b is half of the dipolar principal value of largest size, so an axial tensor has a + 2b along its axis and a − b across it. At g = 2, 28.0 MHz splits a line by 1 mT. Vzz is the electric field gradient's principal value of largest size, and η is |Vxx − Vyy|/|Vzz|. In the methods other than HSE06, b and Vzz are from the principal values whose axes lie nearest to HSE06's. An atom's spin is the net spin, in electrons, of all the space that is nearer to it than to any other atom, so a vacancy's is shared among its neighbours. The parts by angular momentum are those within its PAW sphere, which misses much of a diffuse orbital and can take in some of a neighbour's. Places are in Å from the defect's middle. They and the axes are in the Cartesian frame of the primitive cell below. A small v is a vacancy.", "structure_in_HSE06": {"in_words": "One O lies 0.37 Å from a 4-fold site of C, with 2 C at 1.47 Å and 1 Ge at 1.77 Å. One Ge lies on a 4-fold site of C, with 1 O at 1.77 Å and 3 C at 1.77 to 1.78 Å. Those two atoms are 1.77 Å apart.", "atoms_as_element_x_y_z_spin": ["O -0.44 0.64 -0.44 0.09", "Ge 0.44 -0.64 0.44 0.01", "C 0.49 1.29 -1.36 0.01", "C -1.36 1.29 0.49 0.01", "C -0.61 -1.64 1.45 0.00", "C 1.45 -1.64 -0.61 0.00", "C 1.45 0.41 1.45 0.00", "C -1.49 -0.83 -1.49 0.66"]}, "spin_on_all_atoms_by_element": {"HSE06": {"C": 0.9, "Ge": 0.01, "O": 0.09}, "DD-PBE0": {"C": 0.9, "Ge": 0.01, "O": 0.09}, "r²SCAN": {"C": 0.91, "Ge": 0.01, "O": 0.09}, "PBEsol": {"C": 0.9, "Ge": 0.01, "O": 0.09}}, "isotopes": {"¹⁷O": {"I": "5/2", "γ/2π_MHz/T": -5.774, "Q_barn": -0.0256, "natural_abundance_percent": 0.038, "tests_on_radicals": {"with s-like spin": {"all_electron_a_in_HSE06_MHz": -275, "VASP's_error_percent": {"HSE06": 3, "r²SCAN": 15, "PBEsol": 6}}, "with pure p spin": {"all_electron_a_in_HSE06_MHz": -58.8, "VASP's_error_percent": {"HSE06": 5, "r²SCAN": 69, "PBEsol": 19}}, "VASP's_error_in_b_in_HSE06_percent": 2}}, "⁷³Ge": {"I": "9/2", "γ/2π_MHz/T": -1.49, "Q_barn": -0.19, "natural_abundance_percent": 7.73, "tests_on_radicals": {"with s-like spin": {"all_electron_a_in_HSE06_MHz": -209, "VASP's_error_percent": {"HSE06": -3, "r²SCAN": -4, "PBEsol": 0}}, "with pure p spin": {"all_electron_a_in_HSE06_MHz": -60.2, "VASP's_error_percent": {"HSE06": -12, "r²SCAN": -18, "PBEsol": 1}}, "VASP's_error_in_b_in_HSE06_percent": -1}}, "¹³C": {"I": "1/2", "γ/2π_MHz/T": 10.708, "natural_abundance_percent": 1.07, "tests_on_radicals": {"with s-like spin": {"all_electron_a_in_HSE06_MHz": 288, "VASP's_error_percent": {"HSE06": 1, "r²SCAN": 9, "PBEsol": 5}}, "with pure p spin": {"all_electron_a_in_HSE06_MHz": 83.2, "VASP's_error_percent": {"HSE06": 5, "r²SCAN": 40, "PBEsol": 19}}, "VASP's_error_in_b_in_HSE06_percent": 3}}}, "about_the_shells": "No symmetry was imposed on the runs. The approximate point group has those of the crystal's operations that keep the nearby atoms within 0.07 Å (0.2 Å in a flexible network, if its bonds match), and the main spins and their couplings within 15%, in HSE06 or on a mesh if one was run. Spins and tensors are averaged over it, since the supercell and its k-point often have less symmetry than the defect. Where they split like nuclei by more than that, the group found is too low. A shell is the nuclei of one element that lie about as far from the defect's middle and whose principal values match within about 5% of the largest, by symmetry or by chance. Its values are their mean, and its place, neighbours and axis are those of one of them. Only the defect's own atoms, those with the most spin and the most strongly coupled are given, and none that lies nearly as close to the defect's image in the next cell. The values are for one frozen structure, whose spin can be gathered on fewer atoms than ESR finds. A real centre that hops or tunnels between like distortions shows their average, and one on another of the host's sites may differ.", "approximate_point_group": "Cs", "shells": [{"nucleus": "¹⁷O", "count": 1, "role": "the defect's own", "place_Å": "-0.44 0.64 -0.44", "from_the_nearest_atom_with_the_most_spin_Å": 2.09, "neighbours": "2 C at 1.47 Å and 1 Ge at 1.77 Å", "spin_on_each_atom": {"HSE06": 0.087, "DD-PBE0": 0.087, "r²SCAN": 0.085, "PBEsol": 0.09}, "spin_in_its_sphere_in_HSE06": {"s": 0.02, "p": 0.05}, "isotropic_a_MHz": {"HSE06": -203, "DD-PBE0": -209, "r²SCAN": -210, "PBEsol": -241}, "core's_part_of_a_in_HSE06_MHz": 5.86, "axial_b_MHz": {"HSE06": -11.7, "DD-PBE0": -11.5, "r²SCAN": -11.4, "PBEsol": -10.7}, "principal_values_in_HSE06_MHz": [-226, -191, -191], "axis_of_b_in_HSE06": "0.46 0.77 0.46", "quadrupole_coupling_eQVzz/h_MHz": {"HSE06": 10.2, "DD-PBE0": 10.1, "r²SCAN": 10.1, "PBEsol": 9.53}, "η_in_HSE06": 0.85}, {"nucleus": "⁷³Ge", "count": 1, "role": "the defect's own", "place_Å": "0.44 -0.64 0.44", "from_the_nearest_atom_with_the_most_spin_Å": 2.73, "neighbours": "1 O at 1.77 Å and 3 C at 1.77 to 1.78 Å", "spin_on_each_atom": {"HSE06": 0.009, "DD-PBE0": 0.009, "r²SCAN": 0.008, "PBEsol": 0.013}, "spin_in_its_sphere_in_HSE06": {"p": 0.001, "d": 0.002}, "isotropic_a_MHz": {"HSE06": 1.16, "DD-PBE0": 1.13, "r²SCAN": 0.61, "PBEsol": 0.62}, "axial_b_MHz": {"HSE06": -0.29, "DD-PBE0": -0.35, "r²SCAN": -0.31, "PBEsol": -0.61}, "principal_values_in_HSE06_MHz": [1.66, 1.25, 0.58], "axis_of_b_in_HSE06": "0.59 -0.54 0.59", "quadrupole_coupling_eQVzz/h_MHz": {"HSE06": -155, "DD-PBE0": -154, "r²SCAN": -154, "PBEsol": -149}, "η_in_HSE06": 0.05}, {"nucleus": "¹³C", "count": 1, "role": "the one with the most spin in HSE06", "place_Å": "-1.49 -0.83 -1.49", "neighbours": "3 C at 1.48 to 1.50 Å", "spin_on_each_atom": {"HSE06": 0.662, "DD-PBE0": 0.647, "r²SCAN": 0.662, "PBEsol": 0.582}, "spin_in_its_sphere_in_HSE06": {"s": 0.033, "p": 0.421}, "isotropic_a_MHz": {"HSE06": 138, "DD-PBE0": 127, "r²SCAN": 187, "PBEsol": 92.9}, "core's_part_of_a_in_HSE06_MHz": -92.5, "axial_b_MHz": {"HSE06": 77.2, "DD-PBE0": 76.0, "r²SCAN": 79.6, "PBEsol": 68.5}, "principal_values_in_HSE06_MHz": [293, 61.5, 60.9], "axis_of_b_in_HSE06": "0.57 0.59 0.57"}, {"nucleus": "¹³C", "count": 2, "place_Å": "-3.15 -2.44 -1.34", "from_the_nearest_atom_with_the_most_spin_Å": 2.32, "neighbours": "4 C at 1.53 to 1.55 Å", "spin_on_each_atom": {"HSE06": 0.042, "DD-PBE0": 0.042, "r²SCAN": 0.042, "PBEsol": 0.042}, "spin_in_its_sphere_in_HSE06": {"s": 0.006, "p": 0.024}, "isotropic_a_MHz": {"HSE06": 41.5, "DD-PBE0": 40.4, "r²SCAN": 44.7, "PBEsol": 37.3}, "core's_part_of_a_in_HSE06_MHz": -4.4, "axial_b_MHz": {"HSE06": 5.14, "DD-PBE0": 5.13, "r²SCAN": 5.28, "PBEsol": 5.04}, "principal_values_in_HSE06_MHz": [51.8, 36.5, 36.2], "axis_of_b_in_HSE06": "0.62 0.61 0.50"}, {"nucleus": "¹³C", "count": 1, "place_Å": "-3.13 -0.63 -3.13", "from_the_nearest_atom_with_the_most_spin_Å": 2.33, "neighbours": "4 C at 1.53 to 1.55 Å", "spin_on_each_atom": {"HSE06": 0.03, "DD-PBE0": 0.03, "r²SCAN": 0.03, "PBEsol": 0.029}, "spin_in_its_sphere_in_HSE06": {"s": 0.004, "p": 0.017}, "isotropic_a_MHz": {"HSE06": 29.1, "DD-PBE0": 28.2, "r²SCAN": 31.5, "PBEsol": 25.4}, "core's_part_of_a_in_HSE06_MHz": -3.04, "axial_b_MHz": {"HSE06": 3.66, "DD-PBE0": 3.65, "r²SCAN": 3.75, "PBEsol": 3.53}, "principal_values_in_HSE06_MHz": [36.4, 25.7, 25.1], "axis_of_b_in_HSE06": "0.62 0.47 0.62"}, {"nucleus": "¹³C", "count": 2, "place_Å": "-0.45 -1.56 -2.26", "from_the_nearest_atom_with_the_most_spin_Å": 1.48, "neighbours": "4 C at 1.48 to 1.55 Å", "spin_on_each_atom": {"HSE06": 0.0, "DD-PBE0": 0.003, "r²SCAN": -0.004, "PBEsol": 0.01}, "spin_in_its_sphere_in_HSE06": {"s": -0.004, "p": -0.015}, "isotropic_a_MHz": {"HSE06": -26.9, "DD-PBE0": -24.9, "r²SCAN": -27.1, "PBEsol": -19.5}, "core's_part_of_a_in_HSE06_MHz": 2.59, "axial_b_MHz": {"HSE06": 1.44, "DD-PBE0": 1.52, "r²SCAN": 1.48, "PBEsol": 1.68}, "principal_values_in_HSE06_MHz": [-29.2, -27.5, -24.0], "axis_of_b_in_HSE06": "-0.38 0.64 0.67"}, {"nucleus": "¹³C", "count": 1, "place_Å": "-2.23 0.24 -2.23", "from_the_nearest_atom_with_the_most_spin_Å": 1.5, "neighbours": "4 C at 1.50 to 1.55 Å", "spin_on_each_atom": {"HSE06": -0.007, "DD-PBE0": -0.005, "r²SCAN": -0.011, "PBEsol": 0.001}, "spin_in_its_sphere_in_HSE06": {"s": -0.004, "p": -0.017}, "isotropic_a_MHz": {"HSE06": -24.3, "DD-PBE0": -22.1, "r²SCAN": -24.1, "PBEsol": -16.2}, "core's_part_of_a_in_HSE06_MHz": 3.16, "axial_b_MHz": {"HSE06": -0.8, "DD-PBE0": -0.87, "r²SCAN": -0.7, "PBEsol": -1.05}, "principal_values_in_HSE06_MHz": [-25.9, -24.1, -22.8]}, {"nucleus": "¹³C", "count": 2, "place_Å": "-0.45 -3.32 -4.03", "from_the_nearest_atom_with_the_most_spin_Å": 3.7, "neighbours": "4 C at 1.53 to 1.54 Å", "spin_on_each_atom": {"HSE06": 0.011, "DD-PBE0": 0.011, "r²SCAN": 0.011, "PBEsol": 0.011}, "spin_in_its_sphere_in_HSE06": {"s": 0.002, "p": 0.006}, "isotropic_a_MHz": {"HSE06": 11.4, "DD-PBE0": 11.5, "r²SCAN": 12.7, "PBEsol": 11.9}, "core's_part_of_a_in_HSE06_MHz": -1.02, "axial_b_MHz": {"HSE06": 1.53, "DD-PBE0": 1.53, "r²SCAN": 1.62, "PBEsol": 1.54}, "principal_values_in_HSE06_MHz": [14.5, 9.97, 9.8], "axis_of_b_in_HSE06": "-0.47 0.62 0.62"}], "agreement_between_methods": {"about": "Each is against HSE06. The overlap is 1 − Σ|s − s′|/Σ(|s| + |s′|) over all atoms, and is 1 where their spins are the same. The counts and the mean are over the shells above that have a principal value of 5 MHz or more in HSE06, and the mean is of the changes' sizes, in the principal value whose axis lies nearest to that of HSE06's largest.", "DD-PBE0": {"overlap_of_the_atoms'_spins": 0.98, "shells_with_the_same_sign_of_a": "7 of 7", "same_strongest_shell": true, "mean_change_in_the_largest_principal_value_percent": 4}, "r²SCAN": {"overlap_of_the_atoms'_spins": 0.98, "shells_with_the_same_sign_of_a": "7 of 7", "same_strongest_shell": true, "mean_change_in_the_largest_principal_value_percent": 7}, "PBEsol": {"overlap_of_the_atoms'_spins": 0.92, "shells_with_the_same_sign_of_a": "7 of 7", "same_strongest_shell": false, "mean_change_in_the_largest_principal_value_percent": 16}}, "host_crystal": {"space_group": "Fd-3m", "primitive_cell_Å": ["0.0000 1.7799 -1.7799", "-1.7799 -1.7799 0.0000", "0.0000 1.7799 1.7799"], "supercell_matrix": [[-3, 0, 3], [-3, 0, -3], [-3, -6, -3]], "nearest_image_Å": 10.7}, "run_times": ["a rough start in PBEsol or PBEsol+U, an HSE06 relaxation, and the couplings in HSE06 and then in the three other methods, in VASP (216 atoms): 2,827 s on 16 vCPUs (AMD EPYC)."]}